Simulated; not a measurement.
{"formula": "La3Y2Rh2", "space_group": "C2/m", "property": "optical response and colour of a metal", "method": {"name": "r²SCAN", "program": "dft", "known_error": "In our tests on 21 metals, its reflectance near 633 nm missed the measured one by 4 percentage points in the median, but by 19 to 28 in copper, TiN and AuAl₂, and in an earlier test by 38 in VN."}, "notes": ["The spectrum is that of independent particles, without local fields or spin–orbit coupling. The free electrons' damping isn't calculated, but taken as 0.1 eV. The transitions between bands are smeared by 0.1 eV, and their lifetimes, which would smooth peaks and dips, are left out.", "A reflectance is a flat surface's at normal incidence, and the colour is that of its mirror reflection in daylight. They and ε are means over polarisations. The film is free-standing and has that mean ε, and the sunlight is AM1.5G. The sphere is far smaller than the wavelength, and a value for a range is a mean over photon energy. The dip is the lowest clear local minimum from 390 to 750 nm, and its place is only rough.", "r²SCAN misplaces the f levels of La, so the transitions from or to them are unreliable.", "The lowest plasmon is taken as the first energy at which ε₁ rises through zero with an ε₂ under 2, or under 5 if that zero is sharp. The strongest peak of energy loss can lie far higher. Over 8 eV ε₁ often grazes zero, so the plasmon can be many eV wide, and another zero could have counted. Its energy hasn't been tested against measurement."], "structure": {"cell": {"a": 12.471, "b": 3.93, "c": 9.207, "beta": 115.63}, "sites": [["La", "2a", 0, 0, 0], ["La", "4i", 0.1114, 0, 0.4223], ["Y", "4i", 0.3224, 0, 0.1871], ["Rh", "4i", 0.314, 0, 0.7489]], "relaxed_in": "r²SCAN", "starting_structure": "a calculated one from the Alexandria database"}, "values": {"unscreened_plasma_energy_of_free_electrons_eV": 2.86, "least_unscreened_plasma_energy_over_polarisations_eV": 2.32, "polarisation_of_plasmon_and_onset": "in the direction in which the crystal conducts best", "lowest_plasmon_eV": 11.21, "interband_onset_eV": null, "reflectance_percent": {"450 nm": 48, "550 nm": 52, "633 nm": 54, "650 nm": 55}, "permittivity_at_633_nm": {"ε1": -2.8, "ε2": 16}, "dip_in_reflectance": {"wavelength_nm": 480, "reflectance_percent": 47}, "interband_ε2": {"0.5 eV": 60, "0.75 eV": 53, "1 eV": 42, "1.25 eV": 32, "1.5 eV": 25, "2 eV": 16, "3 eV": 13, "5 eV": 6.2}, "plasmonic_quality_−ε1/ε2_at_633_nm": 0.17, "colour_CIELAB": {"L*": 77, "a*": 1, "b*": 4, "C*": 4}, "sunlight_absorbed_by_an_opaque_piece_percent": 41, "daylight_through_a_10_nm_film_percent": 29, "width_of_hyperbolic_range_eV": 0.0, "absorption_of_a_small_sphere_in_water_um2_per_um3": {"400 to 700 nm": 18, "700 to 1350 nm": 5.4}, "mean_interband_ε2_from_800_to_2500_nm": 41}, "ground_state": {"method": "r²SCAN", "program": "dft", "energy_above_hull_meV_per_atom": 53, "magnetic_order": "none"}, "notes_on_the_results": {"notes": ["The free electrons' plasma energy is 2.86 eV (3.4 along b, 2.8 nearly perpendicular to the ab plane and 2.3 at 7° from a). The plasmon is given for light polarised in the direction in which the crystal conducts best. That polarisation's ε₁ first rises through zero at 1.86 eV, but with an ε₂ of 15 that is too damped to count as a plasmon. The lowest zero that is sharp, or has little loss, is the plasmon at 11.21 eV.", "For light polarised in the direction in which the crystal conducts best, the ε₂ of the transitions between bands is already over 1 at 0.3 eV, the lowest energy that is looked at, so no onset is given. A clear window, in which it stays under 1 just above the plasmon, is looked for only where the plasmon lies under 5 eV.", "At 633 nm, by axis, ε is −5.3 + 17i at 26° from c, −5.0 + 16i at 52° from a and 1.7 + 15i along b. Depending on the polarisation, the reflectance runs from 48 to 58%, a contrast of 11 points by the unrounded values.", "The absorption of a small sphere of it in water has no strong, clear peak between 0.5 and 5 eV, but rises to 86 μm² per μm³ by 5 eV. The sphere's plasmon needs ε₁ near −3.5 and a small ε₂.", "From 0.42 eV to 0.99 eV, ε₁ is negative for one polarisation and positive for another, and that is the widest of several such stretches. But to count as hyperbolic it has to be larger in size than ε₂ in both, and no such range is 0.05 eV wide. Within that stretch it comes nearest at 0.59 eV, where ε is −17 + 56i along b and 17 + 58i along a."]}, "run_times": {"this_property": ["r²SCAN single point with independent-particle optics (7 atoms, 288 k-points, 158 bands, k·p interpolation between the k-points): 2.8 min on 4 vCPUs (AMD EPYC)."]}}